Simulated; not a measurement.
{"series": "Ni(dmap)* → Ni* + dmap* (dmap is 1-dimethylamino-2-propoxide, C5H12NO), on the clean faces of conductors", "what_changes": "the face", "about": "These values are gathered from the members' own records, and the series may have further members that aren't given here. A pair of members is compared in the methods that have both. The methods disagree on it if two put it in opposite orders, each by more than any stated margin, and it's otherwise too close to tell if one is within that margin. Signs are counted likewise. A percentage is null where the mean size is within the margin. Agreement between methods doesn't show that they're right.", "quantities": [{"quantity": "the reaction's energy, in eV", "methods_and_checks": ["Plane-wave PAW DFT. rev-vdW-DF2 made the structures and vibrations, from starts that learned potentials proposed, and r²SCAN+rVV10, optB88-vdW and RPBE are single points on those structures. optB88-vdW is close kin to rev-vdW-DF2, so their agreement shows little, and RPBE has no dispersion, so it binds large fragments too weakly. A star marks what is adsorbed. Each fragment is alone in its cell on a clean face, where a film that grows is crowded and rough. Energies are electronic, with no zero-point energy unless they say so. Against 9 binding energies of H, O and small molecules on Ru, Rh and Ir, derived from measurements, the mean absolute error was 0.33 eV (29% of the mean size) in rev-vdW-DF2, 0.49 (43%) in r²SCAN+rVV10, 0.33 (29%) in optB88-vdW and 0.29 (25%) in RPBE. In rev-vdW-DF2, all of them were too strong. RPBE's error is mostly that of NH₃ and two alkanes, which it binds too weakly or not at all. In rev-vdW-DF2, 7 differences between them of over 0.2 eV (0.61 on average) were 25% off, and 100% had the right sign. So rev-vdW-DF2 missed our pass mark (0.2 eV and 25%, with differences under 50% off and 85% right in sign). Trends between faces are barely tested. No measured case had a halogen, a precursor or a large ligand, or was on Mo or a compound. In all 26 whole reactions that were checked against tabulated enthalpies (of metal halides, carbonyls and RuO₄), all four methods put the way from the gaseous precursor to the film too far uphill, by a mean 1.6 to 1.9 eV a molecule (47% to 57% of the mean size). Their spread doesn't show this error, and how it's shared among the steps is unknown."], "members": [{"member": "Ni(111)", "rev-vdW-DF2": 0.31, "r²SCAN+rVV10": 0.21, "optB88-vdW": 0.31, "RPBE": 0.78}, {"member": "NiAl(100)", "rev-vdW-DF2": 0.17, "r²SCAN+rVV10": 0.3, "optB88-vdW": 0.14, "RPBE": 0.19}, {"member": "NiAl(110)", "rev-vdW-DF2": 0.48, "r²SCAN+rVV10": 0.64, "optB88-vdW": 0.46, "RPBE": 0.75}, {"member": "NiSi(010)", "rev-vdW-DF2": 0.24, "r²SCAN+rVV10": 0.21, "optB88-vdW": 0.26, "RPBE": 0.47}, {"member": "NiSi(111)", "rev-vdW-DF2": 0.34, "r²SCAN+rVV10": 0.39, "optB88-vdW": 0.33, "RPBE": 0.44}, {"member": "NiSi₂(111)", "rev-vdW-DF2": 0.15, "r²SCAN+rVV10": 0.15, "optB88-vdW": 0.18, "RPBE": 0.2}, {"member": "Ni₂Al₃(10-11)", "rev-vdW-DF2": 0.2, "r²SCAN+rVV10": 0.34, "optB88-vdW": 0.18, "RPBE": 0.25}, {"member": "δ-Ni₂Si(100)", "rev-vdW-DF2": -0.1, "r²SCAN+rVV10": -0.13, "optB88-vdW": -0.06, "RPBE": 0.06}]}, {"quantity": "the barrier, as the rise from the reactants to the highest of them, the top and the products, in eV"}]}